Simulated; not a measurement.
{"formula": "SiC", "space_group": "P6_3mc", "property": "point defect", "of": {"defect": "interstitial H"}, "method": {"name": "r²SCAN supercell at one k-point, searched from several starting structures in PBEsol, corrected for its size, and set against HSE06's band edges, with the energies of the states that are stable or nearly so from a larger supercell of 156 atoms", "program": "VASP 6.6.1, with our DFT code for the band edges and the permittivity, and pydefect 0.10.1 for the correction", "known_error": "Hydrogen's levels were 0.07 eV from measured ones on average in eight semiconductors, though in wide gaps it came out deep where a shallow state is also seen; formation energies were 0.5 eV off for Schottky and Frenkel pairs, nearly all in halides, and a like calculation of neutral oxygen vacancies was 0.8 eV off; those tests had no larger supercell."}, "notes": ["Charges from +1 to −1 were calculated, in a supercell of 64 atoms whose images lie 9.6 Å apart. There, at one mean-value k-point, away from Γ, VASP relaxed eleven defect structures with PBEsol, and then, with r²SCAN, the best at each charge that the defect held. A relaxation stops, often at its first step in the second functional, once it is predicted to gain under 4 meV more in the first or 8 meV in the second, and that gain is counted. One that runs out of steps may have up to 50 meV left. The size correction (after Kumagai and Oba) uses a static permittivity of 9.6 to 10.7 by axis.", "H₂ is taken as no richer than at 1000 K and 1 bar, and all else is at 0 K.", "The remaining notes are on the crystal's structure and ground state.", "The gap in r²SCAN is typically 20 to 30% too narrow, by our tests."], "caution": "Some of these results are doubtful; see the notes after them.", "values": {"host_band_gap_eV": 3.16, "stable_charges": [1, -1], "transition_levels": [{"charges": "+1/-1", "above_valence_band_eV": 1.79, "below_conduction_band_eV": 1.37}], "formation_energy_with_fermi_level_at_valence_band_top_eV": {"+1": 1.42, "0": 3.71, "-1": 5.0}, "formation_energy_with_fermi_level_in_mid_gap_eV": 3.0, "growth_for_these_energies": {"favours_the_defect": "most", "chemical_potentials_from_elements_at_0_K_eV": {"H": -0.71}, "in_equilibrium_with": ["H₂ gas at 1000 K and 1 bar"]}, "capture_of_a_carrier": {"charge_before": 0, "captures": "electron", "zero_phonon_line_eV": 1.86, "relaxation_energy_eV": 0.65, "mean_phonon_energy_meV": 92, "huang_rhys_factor": 7.1, "classical_barrier_to_nonradiative_capture_eV": 0.56, "emission_peak_if_radiative_eV": 1.21, "emission_width_at_300_K_eV": 0.59}}, "structure": {"cell": {"a": 3.075, "c": 5.048}, "sites": [["Si", "2b", "1/3", "2/3", 0], ["C", "2b", "1/3", "2/3", 0.3758]], "relaxed_in": "r²SCAN", "starting_structure": "a measured one from the Crystallography Open Database"}, "ground_state": {"method": "r²SCAN", "program": "our DFT code", "energy_above_hull_meV_per_atom": 0, "magnetic_order": "none"}, "notes_on_the_results": {"notes": ["Aligned by the mean electrostatic potential, HSE06's valence-band top lies 0.48 eV below r²SCAN's, and its conduction-band bottom 0.02 eV above r²SCAN's, whose gap is 2.66 eV with the supercell's settings. Unless it is said below, a deep level stays put while those edges move, so its depth changes by that edge's shift.", "With r²SCAN, VASP also relaxed the states that are stable or nearly so in a larger supercell, of 156 atoms whose images lie 12.2 Å apart, and corrected them likewise. That changed their energies by +0.01 eV at +1, +0.01 eV at 0 and +0.02 eV at −1. The results include those changes, while the structures, the relaxation that follows a capture and any other state's energy are the first cell's. Counting from the valence-band top, the first cell alone gave (+1/−1) at 1.78 eV.", "The level (+1/−1) takes more than one electron at once (negative U), and there the charge 0 lies 0.49 eV higher.", "At a charge of +1, it has 1 C at 1.12 Å. At a charge of −1, it has 3 Si at 1.78 Å.", "At a charge of 0 the defect can capture an electron from the conduction-band bottom, which frees 1.86 eV. The atoms then move, by 1.0 amu^½ Å in mass-weighted distance, and give 0.65 eV to phonons, so the emission peaks at 1.21 eV. Of that relaxation, 0.12 eV is the correction for the cell's size, mostly for the ions' polarisation beyond it. The motion and its forces are only those within the cell. By the forces that set off that motion, the phonons' mean energy is 92 meV, and so the Huang–Rhys factor is 7.1. That makes the band 0.58 eV wide at half its height in the cold, and 0.59 eV at 300 K. The two states' parabolas cross 0.56 eV up, which is the classical barrier to capture without light. Any error in HSE06's gap passes into these energies. This capture is at the level (0/−1), 1.30 eV above the valence-band top and 1.86 eV below the conduction-band bottom. That isn't among the levels above, since the state at a charge of 0 misses being stable by 0.49 eV where it comes nearest. In that state, with one unpaired electron and 46% of the atoms' spin on one H, it has 3 Si at 1.91 Å and 6 C at 2.12 to 2.28 Å. Stiff modes rule the phonons' mean energy, so the Huang–Rhys factor is a lower bound. In our tests in GaN, this method's emission peaks were 0.15 to 0.9 eV too low.", "Only the nearest neighbours are listed, so longer bonds may be left out. HSE06 often makes so wide a gap too narrow, by a few tenths of an eV or, in the widest, by over 2 eV, so levels may lie further from one edge or both than is given, and one just inside the true gap may be missed. The edges' error also passes into the formation energies of charged states, and of those with a shallow or localised carrier.", "Another form of this crystal is 4 meV per atom lower, so this one may be unstable to a distortion that this supercell can't hold.", "The remaining notes are on the crystal's structure and ground state.", "Another structure of this formula is level with the crystal within the error of its estimate. The estimate rests on a stored DFT result in VASP's r²SCAN, shifted by a fit to the scale of our DFT code's r²SCAN. Only the shift depends on a structure that a learned potential relaxed."]}, "run_times": {"this_property": ["Our DFT code, r²SCAN single point (4 atoms, 320 k-points): 3 s on 4 vCPUs (AMD EPYC).", "Our DFT code, HSE06 single point with band energies (4 atoms, 320 k-points, bands at 1 k-point): 7 s on 16 vCPUs (AMD EPYC).", "Our DFT code, r²SCAN single point with band energies (4 atoms, 600 k-points, bands at 4 k-points): 3 s on 4 vCPUs (AMD EPYC).", "Our DFT code, r²SCAN DFPT Γ-point phonons, permittivity and Born charges with their ground state (4 atoms, 320 k-points, 320-point k-mesh for the density and further k-points of its own for the field's response): 12 s on 4 vCPUs (AMD EPYC).", "pydefect, finite-size charge corrections, 15 runs: 2 to 3 s each on 4 vCPUs (AMD EPYC), summing to 35 s.", "Its runs, timed or not, include those on the perfect crystal, and any on an element, but not those behind its hull of competing phases."]}}